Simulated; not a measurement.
{"formula": "ScInIrO6", "space_group": "P-31c", "property": "band gap and magnetic moments under pressure", "method": {"name": "r²SCAN, from cells of slightly less and more volume with the shape and atoms relaxed, at 0 K", "program": "dft", "known_error": "In our tests of r²SCAN on nine mostly stiff crystals without moments, the gap's dE/d ln V was on average 1.0 eV from the measured one and its dE/dP 7 meV per GPa, though a soft crystal's error per GPa can be many times that, and those tests say nothing of a magnet's slopes."}, "notes": ["The slopes leave out spin–orbit coupling, which can change them.", "The remaining notes are on the crystal's structure and ground state.", "The magnetic orders were compared without spin–orbit coupling, which is strong on Ir, and can change which is lowest.", "r²SCAN can choose the wrong magnetic order, or give one to a crystal that really has none."], "caution": "Some of these results are doubtful; see the notes after them.", "structure": {"cell": {"a": 5.212, "c": 9.074}, "sites": [["Sc", "2c", "1/3", "2/3", 0.25], ["In", "2b", 0, 0, 0], ["Ir", "2d", "2/3", "1/3", 0.25], ["O", "12i", 0.0226, 0.3613, 0.6321]], "relaxed_in": "r²SCAN", "starting_structure": "a calculated one from the Alexandria database"}, "values": {"gap_slope_with_pressure_meV_per_GPa": -3.3, "gap_slope_with_log_volume_eV": 0.54, "least_direct_gap_slope_with_log_volume_eV": 0.65, "log_moment_slope_with_log_volume": 0.23, "hydrostatic_bulk_modulus_GPa": 161}, "ground_state": {"method": "r²SCAN", "program": "dft", "energy_above_hull_meV_per_atom": 67, "band_gap_eV": 0.56, "band_gap_with_spin_orbit_eV": 0.49, "magnetic_order": "antiferromagnetic", "kind_of_order_is_decided_in_this_method": false}, "notes_on_the_results": {"notes": ["With 2% less and more volume (steps of 0.02 in ln V), and the shape and atoms relaxed, in the same magnetic order, the pressure changes by +3.38 and −3.08 GPa, which is a bulk modulus of 161 GPa. Each 1% of volume changes a by 0.20% and c by 0.60%.", "The r²SCAN gap changes by −11 meV when squeezed and by +10 meV when stretched, so dE/d ln V is 0.54 eV and dE/dP is −3.3 meV per GPa.", "The least direct gap changes by −13 meV when squeezed and by +13 meV when stretched, so its dE/d ln V is 0.65 eV and its dE/dP is −4.0 meV per GPa.", "The integral of the spin density's size, which is 0.31 μB per atom, changes by −0.48% when squeezed and by +0.44% when stretched, so d ln m/d ln V is 0.23.", "A slope of under 1 eV in the volume is within the method's error, so even its sign is unsure.", "The remaining notes are on the crystal's structure and ground state.", "The magnetic order is undecided, since the states that were compared may fill their orbitals differently.", "Without a U, the gap in r²SCAN of a compound with moments on an open d shell can be several times too narrow."]}, "run_times": {"this_property": ["r²SCAN relaxation in a fixed cell, 7 runs (36 atoms, 90 k-points, spin-polarised): from 31 s (2 steps) to 1.8 min (5 steps) on 16 vCPUs, summing to 8.7 min.", "r²SCAN single point with band energies, 3 runs (36 atoms, 90 k-points, bands at 57 k-points, spin-polarised): 29 to 49 s each on 16 vCPUs, summing to 1.9 min.", "Together these used 2.8 vCPU-hours."]}}